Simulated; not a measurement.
{"formula": "CaMn2Ge2", "space_group": "I4/mmm", "property": "magnetic ground state among collinear orders", "method": {"name": "r²SCAN", "program": "dft", "known_error": "On metals of V to Ni other than oxides and halides in our tests, it told rightly whether a magnet has a net moment or is an antiferromagnet in 82 of 96, made strong magnets' net moments 14% too large on average, and gave moments to 13 of 22 that have no magnetic order."}, "notes": ["The moments are spins alone, and a site's is that within a sphere whose radius is about 0.4 of its atom's shortest bond.", "r²SCAN can give a metal moments that are too large, or that the real one lacks, and can choose the wrong order.", "r²SCAN's large moments on Mn made several metals' volumes over 5% too large in our tests."], "caution": "Some of these results are doubtful; see the notes after them.", "values": {"magnetic_order": "antiferromagnetic", "kind_of_order_is_decided_in_this_method": true, "net_moment_μB_per_formula_unit": 0.0, "site_moments_μB": {"Mn": [3.68, -3.68]}, "list_of_orders": [{"order": "the ground state's order (spins opposed in all of the Mn–Mn pairs at 2.97 Å and all at 5.47 Å)", "energy_meV_per_magnetic_atom": -177}, {"order": "spins opposed in all of the Mn–Mn pairs at 2.97 Å and none at 5.47 Å", "energy_meV_per_magnetic_atom": -109}, {"order": "spins opposed in half of the Mn–Mn pairs at 2.97 Å and half at 5.47 Å", "energy_meV_per_magnetic_atom": -44}, {"order": "spins opposed in half of the Mn–Mn pairs at 2.97 Å and all at 5.47 Å", "energy_meV_per_magnetic_atom": -17.7}, {"order": "parallel spins", "energy_meV_per_magnetic_atom": 0}]}, "structure": {"cell": {"a": 4.189, "c": 10.768}, "sites": [["Ca", "2a", 0, 0, 0], ["Mn", "4d", 0, 0.5, 0.25], ["Ge", "4e", 0, 0, 0.3826]], "relaxed_in": "r²SCAN", "starting_structure": "a measured one from the Crystallography Open Database"}, "measured": ["The measured magnetic order is antiferromagnetic, with antiferromagnetic (001) planes of Mn, by neutron diffraction (Malaman et al., Journal of Alloys and Compounds, 1994).", "The measured ordered moment of its Mn atoms is about 2.7 μB, at 2 K, by neutron diffraction (Malaman et al., Journal of Alloys and Compounds, 1994).", "A real order can be non-collinear, or repeat over a longer distance than any of the few arrangements that are calculated.", "An ordered moment that is measured by neutrons includes the orbital part, and in an antiferromagnet is lowered by zero-point fluctuations of the spins, while a calculated one is the spin within a sphere."], "ground_state": {"method": "r²SCAN", "program": "dft", "energy_above_hull_meV_per_atom": 0}, "notes_on_the_results": {"notes": ["By their coarse meshes of k-points, the list's energies can be several meV off.", "Spins are opposed in all of the Mn–Mn pairs at 2.96 Å and in none at 4.19 Å. The spins form alternating (101) layers, 2.0 Å apart.", "This is the lowest state found from eight collinear starts. The list's distances and energies, per Mn, are from rougher runs with fewer k-points, on the structure relaxed from parallel spins. With the two compared states relaxed and with the full k-points, this state lies 186 meV per Mn below parallel spins. The list leaves out further states, from −17.1 up."]}}